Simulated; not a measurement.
{"formula": "Ba10As4O3", "space_group": "I4/mmm", "property": "orbital make-up of the electronic states", "method": {"name": "r²SCAN+rVV10, with Löwdin's projections of the states", "program": "our DFT code", "known_error": "In our tests on 61 crystals, our DFT code and VASP agreed within 0.05 eV on a centre and 1 point on a share nine times in ten, but another choice of orbitals often changes a share by 10 to 60% of itself, and typically moves a centre by 0.1 eV, or by 0.3 for an early metal's d and 0.7 for a metal's p."}, "notes": ["Our DFT code projects the states on free atoms' orbitals, made orthogonal by Löwdin's method, and our own script averages over energy, so counts and shares are approximate.", "A shell's centre is the mean energy of the middle 80% of its filled states, over all its element's atoms, and its marks are the means around their 10% and 90% points. Its count includes its share of the bonds, so a formally empty shell has one too.", "What a shell has below the lowest energy that is counted, as in the 2s bands of N, O and F, is left out, so its count can be short.", "Energies are from the Fermi level, and states are counted down to −12 eV, or −17 for Ba 5p and As 4s. A shell may have gaps between its marks, so its centre is a mean and needn't be a level. Weight in a distant band can pull a mark far out, and the centre too.", "Densities of states are of both spins, and are converged to about 5%, except beside narrow peaks and in dips. Those at the Fermi level are averaged over about 0.1 eV, so beside a steep edge they take in its tail.", "The rest of the states lies in shells that aren't named, such as most elements' outer s, or in no orbital, as between the atoms. Most metals' empty p shells aren't projected on, so their neighbours' counts and shares take in part of that weight.", "The empty d shell of Ba is projected on for the shares, and not for the counts.", "The d shell of Ba is wide enough to take in part of the neighbours' states, so its weight at the Fermi level can be too high.", "These states are calculated without spin–orbit coupling, which would split Ba 5p."], "values": {"filled_shells": {"Ba 5p": {"electrons_per_atom": 5.9, "centre_eV": -14.69, "lower_mark_eV": -15.3, "upper_mark_eV": -14.1}, "As 4s": {"electrons_per_atom": 1.8, "centre_eV": -10.46, "lower_mark_eV": -10.8, "upper_mark_eV": -10.3}, "As 4p": {"electrons_per_atom": 4.8, "centre_eV": -2.5, "lower_mark_eV": -3.1, "upper_mark_eV": -2.1}, "O 2p": {"electrons_per_atom": 5.3, "centre_eV": -4.53, "lower_mark_eV": -5.2, "upper_mark_eV": -3.7}}, "states_at_the_fermi_level_per_eV_per_atom": 0.45, "mean_states_per_eV_per_atom_in_ranges_from_the_fermi_level": {"−1.5 to 0 eV": 0.078, "−0.3 to 0 eV": 0.31, "0 to 0.3 eV": 0.47, "0 to 1.5 eV": 0.9}, "shares_at_the_fermi_level_percent": {"Ba 5d": 91, "As 4p": 4, "the rest": 4}, "states_at_the_fermi_level_per_eV_per_atom_of_its_element": {"Ba 5d": 0.69, "As 4s": 0.007, "As 4p": 0.081, "O 2p": 0.011}}, "structure": {"cell": {"a": 5.236, "c": 37.802}, "sites": [["Ba", "4c", 0, 0.5, 0], ["Ba", "4e", 0, 0, 0.0698], ["Ba", "4e", 0, 0, 0.217], ["Ba", "8g", 0, 0.5, 0.1401], ["As", "4e", 0, 0, 0.3032], ["As", "4e", 0, 0, 0.4322], ["O", "2a", 0, 0, 0], ["O", "4e", 0, 0, 0.1424]], "relaxed_in": "r²SCAN+rVV10", "starting_structure": "a calculated one from the Alexandria database"}, "ground_state": {"method": "r²SCAN+rVV10", "program": "our DFT code", "energy_above_hull_meV_per_atom": 61, "magnetic_order": "none"}, "notes_on_the_results": {"notes": ["Within 1.5 eV of the Fermi level the density of states, per eV and atom and averaged over about 0.1 eV, is highest (1.26) at +1.40 eV. Unaveraged, it is under 0.002, as in a gap or a very light band, from about −1.64 to −0.74 eV."]}, "run_times": {"this_property": ["Our DFT code, r²SCAN+rVV10 single point with density of states, 2 runs (17 atoms, 7×7×7 k-mesh, 13×13×13 k-mesh for the density of states): 1.9 to 3.3 min each on 16 vCPUs (Intel Xeon).", "Of these, the runs added for the analysis of the shells (methods run: r²SCAN+rVV10) used 31 vCPU-minutes.", "Of these, the runs added for the analysis of the Fermi level (methods run: r²SCAN+rVV10) used 53 vCPU-minutes.", "A calculation may also rest on runs that weren't added for it."]}}